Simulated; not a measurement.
{"formula": "Sr2GeN2", "space_group": "Cmce", "property": "Seebeck coefficient against doping and temperature", "of": {"carriers": "electrons"}, "method": {"name": "Boltzmann equation at a constant relaxation time, on r²SCAN's bands with spin–orbit coupling", "program": "The DFT code and BoltzTraP2 26.3.1", "known_error": "In our tests on six undoped semimetals at 300 K, it had the wrong sign in four, and missed the measured coefficients by 9 to 177 μV/K. In later tests with the DFT code on ScAs and WSi₂, whose bands overlap by over 1 eV, it had the right signs, and missed their small coefficients by up to 7 μV/K. In our tests on 18 doped crystals with gaps under 1 eV in r²SCAN, it missed 76 measured coefficients by 24 μV/K in the median, and nine in ten by under 100. Our checks add no k-points between the lines that a note describes, so a value can occasionally be off by several times what they show, above all where many bands cross near an edge, as in a supercell."}, "notes": ["Each mass is that of one parabolic band with as many electrons and the same conductivity or Seebeck coefficient. Those are of the electrons alone, and count the undoped crystal's own among them.", "While one sign of carrier conducts, the coefficient depends on how the relaxation time changes with energy, and not on its length. The second set of values has scattering in proportion to the density of states, which in doped crystals missed measurements by more, nearly always falling short, and sometimes had the wrong sign. Among undoped semimetals it had the measured sign in CoSi, NbP, NbAs, TaAs and ScAs, but on r²SCAN's bands not in Fe₂VAl.", "Doping only moves the Fermi level in the static crystal's bands, which is crude at 10²¹ per cm³. Phonon drag and polarons are left out, and whether the crystal can be so doped or so heated isn't calculated.", "The remaining notes are on the crystal's structure and ground state.", "A real form can lie above another if it is made at high pressure or temperature. DFT can also misrank two forms, as r²SCAN puts rutile above anatase, and hcp Co above bcc."], "caution": "Some of these results are doubtful; see the notes after them.", "structure": {"cell": {"a": 5.425, "b": 11.365, "c": 12.2}, "sites": [["Sr", "8f", 0, 0.0481, 0.1422], ["Sr", "8f", 0, 0.144, 0.5588], ["Ge", "8f", 0, 0.2398, 0.3203], ["N", "8f", 0, 0.0794, 0.3586], ["N", "8f", 0, 0.1604, 0.9401]], "relaxed_in": "r²SCAN", "starting_structure": "a calculated one from the Materials Project"}, "values": {"net_doping_per_cm3": [1e+18, 1e+19, 1e+20, 1e+21], "seebeck_coefficient_microvolt_per_K": {"300 K": [-12, -22, -80, -22], "600 K": [-20, -24, -57, -44], "900 K": [-20, -23, -44, -61]}, "seebeck_coefficient_with_scattering_by_density_of_states_microvolt_per_K": {"300 K": [3, -1, -30, 0], "600 K": [-6, -8, -29, -17], "900 K": [-14, -15, -27, -35]}, "seebeck_coefficient_by_axis_microvolt_per_K": {"a": {"300 K": [-19, -31, -86, -25], "600 K": [-26, -30, -65, -50], "900 K": [-26, -29, -52, -69]}, "b": {"300 K": [14, 7, -33, -11], "600 K": [43, 41, 20, -12], "900 K": [52, 51, 42, -9]}, "c": {"300 K": [null, null, null, -5], "600 K": [-12, -15, -41, -11], "900 K": [-10, -12, -27, -17]}}, "conductivity_over_relaxation_time_1e18_per_ohm_m_s": {"300 K": [9.1, 9.1, 13, 50], "600 K": [15, 15, 17, 49], "900 K": [20, 20, 21, 48]}, "conductivity_over_relaxation_time_by_axis_1e18_per_ohm_m_s": {"a": {"300 K": [20, 20, 29, 120], "600 K": [34, 34, 39, 120], "900 K": [47, 47, 50, 120]}, "b": {"300 K": [1.4, 1.4, 1.7, 1.9], "600 K": [2.0, 2.0, 1.9, 2.0], "900 K": [2.4, 2.4, 2.3, 2.1]}, "c": {"300 K": [null, null, null, 22], "600 K": [9.1, 9.1, 9.8, 21], "900 K": [11, 11, 12, 19]}}, "undoped_seebeck_coefficient_microvolt_per_K": {"300 K": -10, "600 K": -20, "900 K": -20}, "undoped_seebeck_coefficient_with_scattering_by_density_of_states_microvolt_per_K": {"300 K": 3, "600 K": -5, "900 K": -13}, "undoped_seebeck_coefficient_by_axis_microvolt_per_K": {"a": {"300 K": -18, "600 K": -26, "900 K": -26}, "b": {"300 K": 15, "600 K": 44, "900 K": 52}, "c": {"300 K": null, "600 K": -12, "900 K": -10}}, "undoped_conductivity_over_relaxation_time_1e18_per_ohm_m_s": {"300 K": 9.1, "600 K": 15, "900 K": 20}, "undoped_conductivity_over_relaxation_time_by_axis_1e18_per_ohm_m_s": {"a": {"300 K": 20, "600 K": 34, "900 K": 47}, "b": {"300 K": 1.4, "600 K": 2.0, "900 K": 2.4}, "c": {"300 K": null, "600 K": 9.1, "900 K": 11}}, "undoped_carriers_of_each_sign_per_cm3": {"300 K": 3.7e+19, "600 K": 9.1e+19, "900 K": 1.6e+20}, "fermi_level_above_the_conduction_band_bottom_eV": {"300 K": [0.05, 0.05, 0.09, 0.33], "600 K": [0.04, 0.05, 0.08, 0.33], "900 K": [0.04, 0.05, 0.08, 0.32]}, "conductivity_mass_in_electron_masses": {"300 K": [0.22, 0.23, 0.26, 0.57], "600 K": [0.32, 0.32, 0.34, 0.57], "900 K": [0.4, 0.4, 0.42, 0.59]}, "seebeck_mass_in_electron_masses": {"300 K": [0.91, 0.93, 1.0, 0.72], "600 K": [0.9, 0.9, 0.89, 0.75], "900 K": [0.85, 0.84, 0.84, 0.75]}, "highest_power_factor_over_relaxation_time_1e10_W_per_m_K2_s": {"300 K": 9.7, "600 K": 13, "900 K": 19}, "doping_at_that_power_factor_per_cm3": {"300 K": 2e+20, "600 K": 4e+20, "900 K": 7e+20}, "seebeck_coefficient_at_that_power_factor_microvolt_per_K": {"300 K": -78, "600 K": -71, "900 K": -70}, "overlap_of_these_bands_eV": 0.07}, "ground_state": {"method": "r²SCAN", "program": "dft", "energy_above_hull_meV_per_atom": 7, "magnetic_order": "none"}, "notes_on_the_results": {"notes": ["The undoped crystal's own electrons and holes change the coefficient by 10 μV/K or more up to 10²⁰ per cm³ at 300 K, up to 10²⁰ at 600 K and up to 10²⁰ at 900 K, and the second set's often at heavier doping and lower temperature too. Those values hang on the overlap, and on giving electrons and holes the same relaxation time. r²SCAN can close a real gap. HSE06 gives these bands a gap of 0.01 eV.", "The bands have an overlap of 0.07 eV, against an overlap of 0.07 eV without spin–orbit coupling. A narrow gap or an overlap can change much with the method, and these results with it.", "The sums count the calculated bands' states within 1.2 eV of the band edges, with BoltzTraP2's limit on the Fermi function's argument (fd._FD_XMAX) set to 60. For the second set, our script finds the mean squared velocity at each energy in bins of 0.005 meV, on up to eight randomly shifted k-meshes.", "BoltzTraP2 interpolated the bands from 979 k-points that symmetry leaves distinct, and misses further points near the edges by about 2 meV. The crystal's lattice planes lie up to 12.2 Å apart, so each k-point near a band edge was put on a line of 12 across the zone, at right angles to those planes. As a check, the sums were repeated with lines of half as many, and with a Fourier series that is smoother from one line to the next, and on a coarser mesh of the interpolated bands, each time with other random shifts. That changes the given tables of Seebeck coefficients and conductivities by 4% or less, with a coefficient's size taken as at least 86 μV/K and at most 500. Any that it changes by over 5%, or doesn't give, is null, as is an axis's coefficient wherever its conductivity is. So is any mass or power factor that rests on one, or itself changes by over 10%, or whose best doping isn't settled.", "If the real crystal has a gap, even HSE06 may leave it too narrow or closed, since the structure was relaxed without one, which can move the bonds that set it.", "The undoped values hang on the overlap, and the coefficient above all on the assumption that electrons and holes have the same relaxation time. At 300 K the two sets disagree even in its sign, so the bands alone don't settle it.", "The values without an axis are for grains of all orientations side by side. It can conduct under 5% as well along b as it does at best, so the coefficient there is of little use, and a few carriers of the other sign can set it.", "The highest power factor is sought among the dopings of 10¹⁷ to 10²¹ per cm³ that give the coefficient the carriers' own sign, and leave the Fermi level within 0.5 eV of the overlap. At 300, 600 and 900 K its coefficient is under 100 μV/K in size, so the carriers' own conduction of heat would leave a poor thermoelectric.", "The remaining notes are on the crystal's structure and ground state.", "The crystal lies 7 meV per atom above another structure of this formula, a measured one (COD 1005028) in space group P4_2/mbc.", "The ground state's bands, in r²SCAN, touch or overlap only slightly, and that functional can close a real gap."]}, "run_times": {"this_property": ["r²SCAN+SOC single point with band energies, 5 runs (20 atoms, 180 k-points): from 54 s (bands at 32 k-points) to 3.0 min (bands at 215 k-points) on 16 vCPUs (AMD EPYC), summing to 9.3 min.", "r²SCAN+SOC single point with band energies, 2 runs (20 atoms, 180 k-points, bands at 219 k-points): 4.6 to 7.8 min each on 16 vCPUs (Intel Xeon).", "BoltzTraP2, band interpolation and Boltzmann transport, 4 runs (20 atoms, 5 bands): from 26 s to 59 s (both of those: 979 irreducible k-points) on 4 vCPUs (AMD EPYC), summing to 3.0 min.", "Together these used 6.0 vCPU-hours."]}}